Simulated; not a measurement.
{"film": "amorphous SnO₂", "defect": "one added H", "series": "Added H atoms in amorphous SnO₂, from site to site", "method": "Plane-wave PAW DFT in our DFT code, at the one k-point (¼, ¼, ¼) and at the film's own fixed lattice. r²SCAN found the structures, with the middle of a smooth cutoff at 330 eV in the searches and then at 540 eV. HSE06, DD-PBE0 and HISS are single points at those structures, at 510 eV. DD-PBE0 has 1/ε∞ = 0.259 of exact exchange, by the film's calculated ε∞, and HISS is a double range-separated hybrid. An even number of electrons was relaxed without spin, and then tested for a lower magnetic state in r²SCAN, but in the hybrids only at saddles with a narrow gap. \"HSE06, relaxed\" is no single point, but has each structure converged again in HSE06. At each charge DFT relaxed starting structures about the site, and for a full shell that stayed there a learned potential proposed more. The lowest form at the site was taken, which needn't be the lowest in the cell. Where hops were searched, it then settled, step by step, into any lower minimum that it reaches with its electrons kept, either over less than 0.2 eV or, if that minimum is no hop away, by a way no higher than its lowest hop. Values are for the settled form unless they say otherwise. H was searched throughout one sphere, of radius 3.5 Å about an O, so its forms lie at different places. At +1 it's a hydroxyl. At −1 it was searched as H⁻ on metal, and separately as a hydroxyl beside two electrons that metals trap within 4.2 Å of the H, and a level takes the lower of those in each method unless it says otherwise. That second search mostly began by drawing two metals together as the O between them made way, or by making room for a lone pair on any Sn, Sb or Ge. It had no learned potential, hops or settling, so how fast its form arises is unknown, and charge 0 wasn't started from it. A hop moves an O or H by over 1.5 Å to another site, or changes what an H is bonded to. It keeps any trapped electrons at every minimum and saddle on its way, and in r²SCAN has a barrier back of at least 0.15 eV. Its barrier is r²SCAN's highest saddle over the start, with no zero-point energy or correction for images. Where it has several, those within 0.1 eV of that one were tested too, and some lower ones, as where its prefactor is large. Its rate adds the waiting time over any of them that lengthens the wait by a quarter or more in some method. An untested one may still be the slowest. A rate is along that one way, and counts no time in any minimum but the start. A hop's end may fall further. A single hop may be undone, so these aren't the activation energies of diffusion. Climbing-image nudged elastic bands (NEBs) ran towards the likeliest neighbouring minima. A saddle was sought at each hump, and any that converged was relaxed down both sides, until saddles, or NEBs with no hump, joined the two ends, or a few rounds had run. The lowest hops found are given, with each sort of end in turn. Rates are from harmonic transition-state theory with quantum modes and no thermal expansion, times Skodje and Truhlar's tunnelling factor for a parabolic barrier. A prefactor is one saddle's rate divided by exp(−barrier/kT), so it includes the zero-point energy, which the barrier leaves out. Every method's rate has r²SCAN's prefactor, in which any other mode within 15 cm⁻¹ of zero counts as 15. The modes are the whole cell's, at the lower cutoff. Structures and charges are r²SCAN's. A metal counts as bonded to O and to H within 2.6 and 2.35 Å for Sn. A bond to O is broken or made if it passes that by 0.15 Å on both sides. Coordinates are in Å from the O, the vacant site, the H or the middle of two H.", "film's_making": "The film is modelled by 6 cubic and periodic cells of 156 atoms, with no surface and no hydrogen of their own. They're fully oxidised (Sn at +4), so no cation dopes them, and they have no carriers. A learned potential cooled each from a melt, at 30 K/ps from 1,900 to 700 K, at no pressure. r²SCAN relaxed the cells to zero pressure, though a cube keeps a shear stress, mostly of 1 to 2 GPa, and aged them: it put a vacancy (neutral, and +2) or a proton at each O, or a hydride beside each metal atom, relaxed, undid that and relaxed again, and kept forms that were over 0.04 eV lower with no O–O or metal–metal bond. A wider search can still find lower ones. A sputtered or ALD film isn't made so, and its structure may differ.", "known_errors": "A random sample of defects was repeated, across some tens of amorphous oxides of In or Sn with various other cations. At the same structures, 55 r²SCAN barriers differed in VASP by 0.04 eV (root mean square; 5% of their mean). Against the RPA at the same structures, 227 barriers differed by 14% of their mean in r²SCAN, 8% in HSE06, 7% in DD-PBE0 and 18% in HISS (root mean squares). On average r²SCAN's were 7% lower, and HISS's 7% higher. The following tests are of the same methods in amorphous In–Ga–Zn oxides, and not in this film. At 34 sites r²SCAN's search was repeated with twice the effort and another seed. Of their 50 lowest barriers, 37 stayed within 0.05 eV. The rest moved by a median of 24%, and three several-fold, mostly as the defect began in another form. At the full cutoff and with opposite finite differences, 12 hops' r²SCAN prefactors moved by 0.08 of a decade (root mean square; 20%), but the harmonic approximation itself wasn't tested. Converged again in cells eight times as large, in r²SCAN at the lower cutoff, 61 barriers moved by 0.10 eV (root mean square; 12% of their mean), and most where the defect rearranges the film widely. Nine more had saddles whose filled level lay over r²SCAN's conduction edge or within 0.3 eV of it, and at least four of those ionised. Even with their electrons kept at the defect, the nine fell by 25% on average (17% in HSE06 at those structures), and two by over 75%. ", "lab_check": "Nothing that this method gives for defects in this film has been checked against measurements. Against six measured amorphous oxides with Sn or Mg, HSE06's gaps were on average 31% too narrow, and HISS's and DD-PBE0's 12 and 15% off (root mean squares). What follows is of the same method in oxides of In, Ga and Zn alone. We found no measurement of single hops in a film, or of H⁻'s, so only H⁺'s long-range diffusion was tested. For H⁺ in crystalline In₂O₃, HSE06's diffusivity at 450 °C was 6 times the measured one, within our bar of 30 times, but its activation energy was 44% (0.21 eV) too high, which misses our bar of 25%. In amorphous InGaZnO₄, HSE06's diffusivity (a geometric mean of eight cells) was off from four measured ones by a factor of 12 (from the logarithms' root mean square), within the bar of 30, being about 12 times too low at 100 °C and 19 times too high at 400. Its activation energy was 54% (0.44 eV) over the slope through those four, which misses the bar of 25%, and the other methods' were 46 to 68% over. The search was widened after the first comparison, in which HSE06 had a factor of 14 and 61%. The four are from one study, by way of a later paper's figure, of films rich in H whose ratio we took to be 1:1:1, and don't lie on one line: deuterium's slope up to 200 °C is 0.89 eV, and H's from 300 °C is 1.29. In crystalline ZnO, where we set no bar as measured slopes disagree, HSE06's diffusivity at 300 °C was about 85 times two measured ones, which traps may lower. Models of films' anneals and transistors' drift that were built on like calculations have missed their tests against measurements.", "cell": {"atoms": "Sn52 O104", "side_Å": 12.62, "film's_density_g/cm³": 6.41}, "site": "cell 4, site 154, an O that was chosen at random, apart from its cell's others", "charges": [{"charge": "+1", "start": {"hydrogen_is": "a hydroxyl", "hydrogen": [{"nearest_O_Å": 1.036, "next_O_Å": 1.48, "between_those_O_Å": 2.5, "nearest_O's_metals": "Sn at 2.03 Å (6 O), Sn at 2.10 Å (5 O)", "Bader_charge_e": 0.65}]}, "search": "28 relaxations at neighbouring places, 58 NEBs and 59 saddles", "hops": [{"hop": "the proton moves to another O", "saddles_on_the_way": 3, "at_the_highest": "H turns on its O", "H_moves_Å": [2.34], "film's_change": {"furthest_move": "Sn by 0.64 Å", "move_over_0.5_Å": "1 Sn and 3 O", "bonds_broken": "3 Sn–O", "bonds_made": "2 Sn–O"}, "saddle": {"its_unstable_mode_moves_most": "H", "hydrogen": [{"nearest_O_Å": 0.97, "next_O_Å": 2.07, "between_those_O_Å": 2.54, "nearest_O's_metals": "Sn at 2.03 Å (5 O), Sn at 2.09 Å (6 O)", "Bader_charge_e": 0.63}], "atoms_within_3.5_Å_of_the_moving_H_xyz": "H 0.00 0.00 0.00; O -0.31 0.75 0.53; O -1.32 -1.56 0.30; O 2.06 0.20 -1.19; Sn -1.52 1.97 -0.56; Sn 0.07 0.52 2.57; O 1.89 0.93 1.86; O -0.05 2.21 -1.84; Sn -0.17 -3.15 0.10; O 1.76 -2.51 0.80; O 0.48 -2.48 -1.97; O -3.11 1.01 0.22; Sn 3.15 0.96 0.22; Sn -3.21 -1.09 0.07; Sn 1.97 -1.28 -2.51; O 0.76 -1.25 3.17", "imaginary_wavenumber_cm⁻¹": 465}, "end": {"hydrogen_is": "a hydroxyl", "hydrogen": [{"nearest_O_Å": 1.076, "next_O_Å": 1.31, "between_those_O_Å": 2.38, "nearest_O's_metals": "Sn at 2.03 Å (5 O), Sn at 2.06 Å (6 O)", "Bader_charge_e": 0.64}]}, "end_over_the_start_eV": {"r²SCAN": 0.13, "HSE06": 0.05, "DD-PBE0": 0.04, "HISS": -0.09, "HSE06, relaxed": 0.06}, "barrier_eV": {"r²SCAN": 0.4, "HSE06": 0.37, "DD-PBE0": 0.37, "HISS": 0.24, "HSE06, relaxed": 0.37}, "barrier's_range_across_methods": {"eV": 0.17, "percent_of_their_mean": 47}, "zero-point_change_eV": 0.02, "rates": {"100 °C": {"prefactor_THz": 7.6, "log10_of_the_rate_per_second": {"r²SCAN": 7.4, "HSE06": 7.8, "DD-PBE0": 7.9, "HISS": 9.7, "HSE06, relaxed": 7.8}, "range_in_decades": 2.2, "H's_rate_over_D's": 1.0}, "250 °C": {"prefactor_THz": 11.0, "log10_of_the_rate_per_second": {"r²SCAN": 9.2, "HSE06": 9.5, "DD-PBE0": 9.5, "HISS": 10.8, "HSE06, relaxed": 9.5}, "range_in_decades": 1.6, "H's_rate_over_D's": 1.1}, "400 °C": {"prefactor_THz": 15.0, "log10_of_the_rate_per_second": {"r²SCAN": 10.1, "HSE06": 10.4, "DD-PBE0": 10.4, "HISS": 11.4, "HSE06, relaxed": 10.4}, "range_in_decades": 1.2, "H's_rate_over_D's": 1.1}}}, {"hop": "the proton moves to another O", "saddles_on_the_way": 2, "H_moves_Å": [1.34], "film's_change": {"furthest_move": "O by 0.62 Å", "move_over_0.5_Å": "2 O", "bonds_broken": "3 Sn–O", "bonds_made": "1 Sn–O"}, "saddle": {"its_unstable_mode_moves_most": "H", "hydrogen": [{"nearest_O_Å": 1.233, "next_O_Å": 1.26, "between_those_O_Å": 2.49, "nearest_O's_metals": "Sn at 2.02 Å (5 O), Sn at 2.02 Å (6 O)", "Bader_charge_e": 0.64}], "atoms_within_3.5_Å_of_the_moving_H_xyz": "H 0.00 0.00 0.00; O -0.92 0.75 -0.33; O 1.01 -0.71 0.21; O -1.28 -0.55 1.77; O 0.95 1.76 -1.54; O 0.05 -1.12 -2.26; Sn -0.74 0.91 -2.33; Sn 2.05 -0.12 1.82; Sn -2.45 0.77 0.99; Sn 0.97 -2.39 -1.01; O 1.89 1.87 1.13; Sn 0.78 3.08 0.04; O 0.78 -0.19 3.40", "imaginary_wavenumber_cm⁻¹": 1018}, "end": {"hydrogen_is": "a hydroxyl", "hydrogen": [{"nearest_O_Å": 1.002, "next_O_Å": 1.8, "between_those_O_Å": 2.78, "nearest_O's_metals": "Sn at 2.04 Å (6 O), Sn at 2.04 Å (5 O)", "Bader_charge_e": 0.65}]}, "end_over_the_start_eV": {"r²SCAN": 0.31, "HSE06": 0.26, "DD-PBE0": 0.25, "HISS": 0.17, "HSE06, relaxed": 0.26}, "barrier_eV": {"r²SCAN": 0.48, "HSE06": 0.46, "DD-PBE0": 0.46, "HISS": 0.44, "HSE06, relaxed": 0.46}, "barrier's_range_across_methods": {"eV": 0.03, "percent_of_their_mean": 7}, "zero-point_change_eV": -0.08, "rates": {"100 °C": {"prefactor_THz": 120.0, "log10_of_the_rate_per_second": {"r²SCAN": 7.6, "HSE06": 7.9, "DD-PBE0": 7.9, "HISS": 8.1, "HSE06, relaxed": 7.9}, "range_in_decades": 0.5, "H's_rate_over_D's": 3.3}, "250 °C": {"prefactor_THz": 51.0, "log10_of_the_rate_per_second": {"r²SCAN": 9.1, "HSE06": 9.3, "DD-PBE0": 9.3, "HISS": 9.4, "HSE06, relaxed": 9.3}, "range_in_decades": 0.3, "H's_rate_over_D's": 2.3}, "400 °C": {"prefactor_THz": 34.0, "log10_of_the_rate_per_second": {"r²SCAN": 9.9, "HSE06": 10.1, "DD-PBE0": 10.1, "HISS": 10.2, "HSE06, relaxed": 10.1}, "range_in_decades": 0.3, "H's_rate_over_D's": 2.0}}}, {"hop": "the proton moves to another O", "saddles_on_the_way": 3, "H_moves_Å": [1.84], "film's_change": {"furthest_move": "O by 0.75 Å", "move_over_0.5_Å": "3 O", "bonds_broken": "3 Sn–O", "bonds_made": "1 Sn–O"}, "saddle": {"its_unstable_mode_moves_most": "H", "hydrogen": [{"nearest_O_Å": 1.183, "next_O_Å": 1.31, "between_those_O_Å": 2.48, "nearest_O's_metals": "Sn at 2.02 Å (5 O), Sn at 2.07 Å (6 O)", "Bader_charge_e": 0.63}], "atoms_within_3.5_Å_of_the_moving_H_xyz": "H 0.00 0.00 0.00; O -0.26 0.95 0.65; O 0.36 -1.11 -0.58; O -1.42 -1.04 1.67; Sn 2.00 -0.63 -1.72; Sn -0.15 -2.53 0.98; Sn -0.20 0.62 2.69; Sn -1.49 2.44 0.05; O 2.62 1.04 -0.88; O -0.02 2.90 -1.17; O 1.79 -1.98 1.67; O 0.95 0.53 -2.99; O 1.70 1.42 2.40; Sn -3.23 -0.52 0.91", "imaginary_wavenumber_cm⁻¹": 884}, "end": {"hydrogen_is": "a hydroxyl", "hydrogen": [{"nearest_O_Å": 0.986, "next_O_Å": 1.98, "between_those_O_Å": 2.9, "nearest_O's_metals": "Sn at 2.09 Å (5 O), Sn at 2.31 Å (7 O)", "Bader_charge_e": 0.61}]}, "end_over_the_start_eV": {"r²SCAN": 0.51, "HSE06": 0.57, "DD-PBE0": 0.58, "HISS": 0.66}, "barrier_eV": {"r²SCAN": 0.83, "HSE06": 0.96, "DD-PBE0": 0.98, "HISS": 1.17, "HSE06, relaxed": 0.97}, "barrier's_range_across_methods": {"eV": 0.34, "percent_of_their_mean": 34}, "zero-point_change_eV": -0.14, "rates": {"100 °C": {"prefactor_THz": 1200.0, "log10_of_the_rate_per_second": {"r²SCAN": 3.8, "HSE06": 2.1, "DD-PBE0": 1.8, "HISS": -0.7, "HSE06, relaxed": 1.9}, "range_in_decades": 4.5, "H's_rate_over_D's": 3.5}, "250 °C": {"prefactor_THz": 400.0, "log10_of_the_rate_per_second": {"r²SCAN": 6.6, "HSE06": 5.3, "DD-PBE0": 5.1, "HISS": 3.3, "HSE06, relaxed": 5.2}, "range_in_decades": 3.2, "H's_rate_over_D's": 2.3}, "400 °C": {"prefactor_THz": 230.0, "log10_of_the_rate_per_second": {"r²SCAN": 8.1, "HSE06": 7.2, "DD-PBE0": 7.0, "HISS": 5.6, "HSE06, relaxed": 7.1}, "range_in_decades": 2.5, "H's_rate_over_D's": 1.9}}, "notes": ["At the end, relaxing in HSE06 led to another structure, with a move of 0.7 Å, so that has no value."]}], "notes": ["It also shifts to and from a neighbouring place, over less than 0.2 eV and with too low a barrier back to count as a hop."]}, {"charge": "−1", "start": {"hydrogen_is": "H on metal", "hydrogen": [{"nearest_O_Å": 2.599, "its_metals": "Sn at 1.72 Å (5 O)", "Bader_charge_e": -0.34}]}, "search": "22 relaxations at neighbouring places, 10 NEBs and 15 saddles", "ionising": "It can give electrons to the conduction band, as it becomes a hydroxyl. In r²SCAN the lowest such way found has its top 0.78 eV over the start. That is only an upper bound, and has no rate, since the band lies well over its true edge at this k-point.", "hops": [{"hop": "H moves among the metals", "saddles_on_the_way": 1, "H_moves_Å": [1.73], "film's_change": {"furthest_move": "Sn by 0.56 Å", "move_over_0.5_Å": "1 Sn", "bonds_broken": "1 Sn–O"}, "saddle": {"its_unstable_mode_moves_most": "H", "hydrogen": [{"nearest_O_Å": 2.504, "its_metals": "Sn at 1.87 Å (4 O)", "Bader_charge_e": -0.44}], "atoms_within_3.5_Å_of_the_moving_H_xyz": "H 0.00 0.00 0.00; Sn -1.30 -1.35 -0.03; Sn -0.26 0.56 2.32; O -1.77 -0.53 1.70; O 0.29 -2.53 0.47; O -2.20 -0.43 -1.56; O 1.82 1.37 -1.56; O -1.35 2.44 -1.00; O -0.46 2.53 1.63; O 1.07 -0.93 2.78; O 0.21 0.32 -3.15; Sn 0.13 2.24 -2.26; O 2.62 -1.48 -1.34", "imaginary_wavenumber_cm⁻¹": 170}, "end": {"hydrogen_is": "H on metal", "hydrogen": [{"nearest_O_Å": 2.512, "its_metals": "Sn at 1.74 Å (4 O)", "Bader_charge_e": -0.39}]}, "end_over_the_start_eV": {"r²SCAN": 0.34, "HSE06": 0.32, "DD-PBE0": 0.32, "HISS": 0.26, "HSE06, relaxed": 0.31}, "barrier_eV": {"r²SCAN": 0.51, "HSE06": 0.55, "DD-PBE0": 0.55, "HISS": 0.58, "HSE06, relaxed": 0.56}, "barrier's_range_across_methods": {"eV": 0.07, "percent_of_their_mean": 13}, "zero-point_change_eV": -0.04, "rates": {"100 °C": {"prefactor_THz": 20.0, "log10_of_the_rate_per_second": {"r²SCAN": 6.5, "HSE06": 5.9, "DD-PBE0": 5.8, "HISS": 5.5, "HSE06, relaxed": 5.8}, "range_in_decades": 1.0, "H's_rate_over_D's": 1.4}, "250 °C": {"prefactor_THz": 15.0, "log10_of_the_rate_per_second": {"r²SCAN": 8.3, "HSE06": 7.9, "DD-PBE0": 7.8, "HISS": 7.6, "HSE06, relaxed": 7.8}, "range_in_decades": 0.7, "H's_rate_over_D's": 1.3}, "400 °C": {"prefactor_THz": 13.0, "log10_of_the_rate_per_second": {"r²SCAN": 9.3, "HSE06": 9.0, "DD-PBE0": 9.0, "HISS": 8.8, "HSE06, relaxed": 8.9}, "range_in_decades": 0.5, "H's_rate_over_D's": 1.2}}}]}], "note_on_the_runs": "A run of rough relaxations has up to four, with the time of all and the steps of the longest.", "run_times": ["rough r²SCAN relaxations of a search, in our DFT code, 14 runs (157 atoms): 129 to 1,806 s each on 4 vCPUs (AMD EPYC, Intel Xeon).", "rough r²SCAN bands, with their saddles and descents, in our DFT code, 68 runs (157 atoms): 229 to 3,657 s each on 4 vCPUs (AMD EPYC, AMD EPYC 9755, Intel Xeon).", "r²SCAN saddle search and single point, in our DFT code, 5 runs (157 atoms): 218 to 505 s each on 8 vCPUs (AMD EPYC, Intel Xeon).", "single points in HSE06, DD-PBE0, HISS, with the search for lower states, in our DFT code, 8 runs (157 atoms): 35 to 54 s each on one H100.", "HSE06 saddle search and single point, in our DFT code, 4 runs (157 atoms): 29 to 42 s each on one H100.", "r²SCAN relaxation and single point, in our DFT code, 4 runs (157 atoms): 204 to 394 s each on 8 vCPUs (AMD EPYC 9755, Intel Xeon).", "HSE06 relaxation and single point, in our DFT code, 4 runs (157 atoms): 20 to 31 s each on one H100.", "the whole cell's rough r²SCAN force constants, by finite differences, in our DFT code, 6 runs (157 atoms): 138 to 208 s each on one H100."]}